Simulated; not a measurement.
{"formula": "ZnAlSbTe", "space_group": "R3m", "property": "band gap under pressure", "method": {"name": "r²SCAN+rVV10, from cells of slightly less and more volume with the shape and atoms relaxed, at 0 K", "program": "dft", "known_error": "In our tests of r²SCAN on nine mostly stiff crystals without moments, the gap's dE/d ln V was on average 1.0 eV from the measured one and its dE/dP 7 meV per GPa, though a soft crystal's error per GPa can be many times that."}, "notes": ["The slopes leave out spin–orbit coupling, which can change them.", "The remaining notes are on the crystal's structure and ground state.", "The gap in r²SCAN+rVV10 is typically 20 to 30% too narrow, by our tests.", "With spin–orbit coupling a gap in r²SCAN+rVV10 is usually too narrow, so it needn't be nearer the real one than the gap without."], "structure": {"cell": {"a": 4.33, "c": 21.199}, "sites": [["Zn", "3a", 0, 0, 0], ["Al", "3a", 0, 0, 0.4969], ["Sb", "3a", 0, 0, 0.1229], ["Te", "3a", 0, 0, 0.6226]], "relaxed_in": "r²SCAN+rVV10", "starting_structure": "a calculated one from the Alexandria database"}, "values": {"gap_slope_with_pressure_meV_per_GPa": 58.3, "gap_slope_with_log_volume_eV": -3.15, "least_direct_gap_slope_with_log_volume_eV": -3.15, "hydrostatic_bulk_modulus_GPa": 53.9}, "ground_state": {"method": "r²SCAN+rVV10", "program": "dft", "energy_above_hull_meV_per_atom": 9, "band_gap_eV": 1.63, "band_gap_with_spin_orbit_eV": 1.41, "magnetic_order": "none"}, "notes_on_the_results": {"notes": ["With 2% less and more volume (steps of 0.02 in ln V), and the shape and atoms relaxed, the pressure changes by +1.13 and −1.03 GPa, which is a bulk modulus of 53.9 GPa. Each 1% of volume changes a by 0.34% and c by 0.32%.", "The r²SCAN+rVV10 gap changes by +60 meV when squeezed and by −66 meV when stretched, so dE/d ln V is −3.15 eV and dE/dP is 58.3 meV per GPa.", "The gap stays direct, so the least direct gap has nearly the same slope."]}, "run_times": {"this_property": ["r²SCAN+rVV10 relaxation in a fixed cell, 5 runs (4 atoms, 392 k-points): from 18 s (1 step) to 63 s (5 steps) on 4 vCPUs (AMD EPYC), summing to 3.1 min.", "r²SCAN+rVV10 single point with band energies, 3 runs (4 atoms, 108 k-points, bands at 39 k-points): 8 s each on 4 vCPUs (AMD EPYC), summing to 24 s.", "Together these used 14 vCPU-minutes."]}}